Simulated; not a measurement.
{"formula": "Gd5O4(TeO3)2I3", "space_group": "C2/m", "property": "relaxed structure and formation energy", "method": {"name": "r²SCAN", "program": "our DFT code", "known_error": "On oxides and halides in our tests, it missed measured formation enthalpies by 0.07 eV per atom and volumes by 1% on average. Its competing phases and elements may have used any of our builds. Put on one zero, their energies agreed within 0.13 meV per atom in nine of ten, but about one magnetic run in fifty ended in another state."}, "notes": ["The values with spin–orbit coupling rest on a further run, with no atom moved and the spins started along c. All the others leave it out. In our tests on six compounds, our DFT code and VASP differed by 0.01 eV per atom on average in the coupling's effect on the formation energy.", "The hull is built from a list of measured and predicted phases of these elements, in the same method. Most of those were relaxed by a learned potential and then loosely by DFT, which in a few left the potential's cell as it was.", "A label such as Gd1 counts that element's sites, in the structure's order.", "Our list of phases has no other structure of this formula, so none was compared.", "Its gap is called direct or indirect in the zone of the magnetic cell, which is twice as large as the crystal's primitive cell and folds its bands.", "The gap in r²SCAN is typically 20 to 30% too narrow, by our tests.", "With spin–orbit coupling a gap in r²SCAN is usually too narrow, so it needn't be nearer the real one than the gap without.", "r²SCAN can choose the wrong magnetic order, or give one to a crystal that really has none."], "caution": "Some of these results are doubtful; see the notes after them.", "values": {"formation_energy_eV_per_atom": -2.662, "energy_above_hull_meV_per_atom": 0, "cohesive_energy_eV_per_atom": 5.5, "band_gap_eV": 2.94, "gap_is_direct": true, "least_direct_gap_eV": 2.94, "density_g_per_cm3": 6.82, "volume_Å3_per_atom": 19.27, "magnetic_order": "antiferromagnetic", "kind_of_order_is_decided_in_this_method": false, "net_moment_μB_per_formula_unit": 0.0, "formation_energy_with_spin_orbit_eV_per_atom": -2.652, "band_gap_with_spin_orbit_eV": 2.68, "dimensions_of_bonding": 3, "is_polar": false, "nearest_neighbours_Å": {"Te–O": 1.85, "Gd–O": 2.21, "Gd–I": 3.29}, "neighbours": {"Gd1": "8 O (4 at 2.37 and 4 at 2.53 Å) [GdO₈ cube]", "Gd2": "8 O (4 at 2.26 to 2.35, 2 at 2.69 and 2 at 3.19 Å) and 1 I at 3.29 Å [1 more O at 3.61 Å]", "Gd3": "5 O (1 at 2.21, 2 at 2.26 and 2 at 2.37 Å), 3 I (2 at 3.40 and 1 at 3.56 Å) and 1 Gd at 3.54 Å [GdO₅I₃ square antiprism]", "Te": "3 O (1 at 1.85 and 2 at 1.91 Å) and 1 I at 3.42 Å [TeO₃ trigonal pyramid]", "I1": "2 Gd at 3.56 Å (180° apart)", "I2": "3 Gd (1 at 3.29 and 2 at 3.40 Å) and 1 Te at 3.42 Å", "O1": "1 Te at 1.85 Å and 3 Gd (1 at 2.21 and 2 at 3.19 Å)", "O2": "1 Te at 1.91 Å and 3 Gd (1 at 2.37, 1 at 2.53 and 1 at 2.69 Å)", "O3": "4 Gd (2 at 2.26, 1 at 2.35 and 1 at 2.37 Å)"}, "shortest_distances_of_other_pairs_Å": {"Gd–Te": 3.45}, "lowest_mixture_of_other_formulas": [{"formula": "Gd2TeO6", "space_group": "P2_12_12_1", "share_of_atoms": 0.45, "formation_energy_eV_per_atom": -2.719, "structure_is_from": "the Materials Project"}, {"formula": "GdOI", "space_group": "P4/nmm", "share_of_atoms": 0.375, "formation_energy_eV_per_atom": -2.957, "structure_is_by_analogy": true}, {"formula": "Gd(TeO3)I", "space_group": "Pnma", "share_of_atoms": 0.15, "formation_energy_eV_per_atom": -2.085, "structure_is_by_analogy": true}, {"formula": "Te", "share_of_atoms": 0.025}], "energy_above_that_mixture_meV_per_atom": -17}, "structure": {"cell": {"a": 12.627, "b": 5.599, "c": 10.915, "beta": 93.04}, "sites": [["Gd", "2a", 0, 0, 0], ["Gd", "4i", 0.2938, 0, 0.0921], ["Gd", "4i", 0.3905, 0, 0.7938], ["Te", "4i", 0.0781, 0, 0.7021], ["I", "2d", 0, 0.5, 0.5], ["I", "4i", 0.1897, 0, 0.3624], ["O", "4i", 0.2154, 0, 0.7693], ["O", "8j", 0.0404, 0.2442, 0.8137], ["O", "8j", 0.1471, 0.2506, 0.0515]], "relaxed_in": "r²SCAN", "before_relaxation": {"source": "a guess, made by putting other elements into another crystal's structure, and relaxing or resizing it with learned potentials", "space_group": "C2/m", "cell": {"a": 12.627, "b": 5.626, "c": 10.91, "beta": 92.13}, "sites": [["Gd", "2a", 0, 0, 0], ["Gd", "4i", 0.2918, 0, 0.092], ["Gd", "4i", 0.3944, 0, 0.7947], ["Te", "4i", 0.0838, 0, 0.703], ["I", "2d", 0, 0.5, 0.5], ["I", "4i", 0.1851, 0, 0.36], ["O", "4i", 0.2192, 0, 0.7733], ["O", "8j", 0.0432, 0.2432, 0.8136], ["O", "8j", 0.146, 0.2507, 0.0511]]}}, "notes_on_the_results": {"notes": ["DFT reaches this structure both by itself and after a learned potential has taken the relaxation's first steps. No distortion of lower symmetry was looked for, except any that an order of spins or orbitals brings, so the crystal may be unstable against one.", "Through its 8 O, Gd1 shares edges with 10 Gd and 2 Te. Through its 1 I and 8 O, Gd2 shares faces with 2 Gd, edges with 7 Gd and 2 Te, and corners with 2 Gd and 1 Te. Through its 3 I and 5 O, Gd3 shares faces with 2 Gd, edges with 4 Gd and 2 Te, and corners with 3 Gd and 1 Te. Through its 1 I and 3 O, Te shares edges with 5 Gd, and corners with 2 Gd.", "The formation energy is relative to ferromagnetic hcp Gd, trigonal Te, solid I₂ and O₂ molecules.", "The relaxed crystal is itself among the listed phases, one built by analogy with a form of Nd₅Te₂Cl₃O₁₀.", "The magnetic order is undecided, since the lowest states are too close to rank with confidence.", "Its band edges weren't searched for again with spin–orbit coupling, so its gap with that may be too wide."]}, "run_times": {"relaxation_and_ground_state": ["The learned potential PET-OMat, first guess at the structure, which DFT may not use (20 atoms): 13 s on 4 vCPUs (Intel Xeon).", "Our DFT code, r²SCAN single point, 14 runs (20 atoms, spin-polarised): from 23 s (16 k-points, light settings) to 56 s (30 k-points) on 4 vCPUs (Intel Xeon), summing to 8.1 min.", "Our DFT code, r²SCAN single point, 24 runs (spin-polarised): from 9 s (40 atoms, 12 k-points, light settings) to 77 s (20 atoms, 120 k-points) on 16 vCPUs (Intel Xeon), summing to 8.7 min.", "Our DFT code, r²SCAN relaxation, 2 runs (20 atoms, spin-polarised): 18 s (16 k-points, 5 steps) and 45 s (30 k-points, 6 steps) on 16 vCPUs (Intel Xeon).", "Our DFT code, r²SCAN single point with band energies, 3 runs (40 atoms, spin-polarised): from 33 s (10 k-points, bands at 10 k-points) to 1.9 min (60 k-points, bands at 44 k-points) on 16 vCPUs (Intel Xeon), summing to 3.4 min.", "Our DFT code, r²SCAN+SOC single point with band energies (40 atoms, 10 k-points, bands at 10 k-points): 2.2 min on 16 vCPUs (Intel Xeon).", "Together these used 4.6 vCPU-hours."]}}